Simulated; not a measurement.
{"formula": "Ba4Ag3Ge20", "space_group": "Pm-3n", "property": "relaxed structure and ground state", "method": {"name": "vdW-DF2", "program": "VASP 6.6.1", "in_general": "The crystal is relaxed with density functional theory in VASP, a plane-wave PAW code, using vdW-DF2, a nonlocal van der Waals functional, with spin. DFT starts from a learned potential's guess (PET-MAD or PET-OMat) where that lies near the starting structure, and from the starting structure too where the guess goes far. A few collinear magnetic orders are tried wherever a moment survives, and the relaxation keeps the starting symmetry unless such an order lowers it. All this is at 0 K, for perfectly ordered crystals, without zero-point energy, spin–orbit coupling or a Hubbard U. VASP gives the energies, forces and stresses, and our own optimiser moves the atoms and the cell, with the stress corrected for the finite cutoff."}, "values": {"volume_Å3_per_atom": 27.64, "density_g_per_cm3": 5.18, "formation_energy_eV_per_atom": -0.251, "band_gap_eV": 0.0, "magnetic_order": "none"}, "structure": {"cell": {"a": 11.428}, "sites": [["Ba", "2a", 0, 0, 0], ["Ba", "6c", 0.25, 0, 0.5], ["Ag", "6d", 0.25, 0.5, 0], ["Ge", "16i", 0.1828, 0.1828, 0.1828], ["Ge", "24k", 0, 0.1143, 0.3077]], "relaxed_in": "vdW-DF2", "starting_structure": "a calculated one from the Materials Project", "before_relaxation": {"space_group": "Pm-3n", "cell": {"a": 11.02}, "sites": [["Ba", "2a", 0, 0, 0], ["Ba", "6c", 0.25, 0, 0.5], ["Ag", "6d", 0.25, 0.5, 0], ["Ge", "16i", 0.1829, 0.1829, 0.1829], ["Ge", "24k", 0, 0.1152, 0.3073]]}}, "notes_on_the_results": {"notes": ["Relaxed Ba₄Ag₃Ge₂₀: space group Pm-3n, 54 atoms in the primitive cell, 27.64 Å³ per atom, 5.18 g/cm³", "Neighbours: Ba1 has 20 Ge (8 at 3.62 and 12 at 3.75 Å). Ba2 has 8 Ge at 3.83 Å and 4 Ag at 4.04 Å [8 more Ge at 4.25 Å]. Ag has 4 Ge at 2.69 Å and 4 Ba at 4.04 Å. Ge1 has 4 Ge (3 at 2.65 and 1 at 2.66 Å) and 1 Ba at 3.62 Å [3 more Ba at 4.25 Å]. Ge2 has 3 Ge (1 at 2.61 and 2 at 2.65 Å), 1 Ag at 2.69 Å and 3 Ba (1 at 3.75 and 2 at 3.83 Å) [1 more Ba at 4.46 Å].", "Formation energy: −0.251 eV per atom, from bcc Ba (space group Im-3m), fcc Ag (space group Fm-3m) and Ge (space group Fd-3m).", "Magnetism: no moments survive from a start with parallel spins.", "Band gap (vdW-DF2): none, so it is a metal. Its Fermi level lies about 0.2 eV below a gap of about 0.3 eV, with 2 holes between them for every 54 atoms. The density of states at the Fermi level, averaged over about 0.1 eV, is 0.35 per eV per atom."]}, "run_times": {"this_calculation": ["The learned potential PET-MAD, first guess at the structure, which DFT may not use (54 atoms): 9 s on 4 vCPUs (AMD EPYC).", "VASP, vdW-DF2 single point, 2 runs (54 atoms): 10 min (4 k-points, spin-polarised, light settings) and 20 min (32 k-points) on 32 vCPUs (Intel Xeon).", "The learned potential PET-OMat, finite-difference Hessian to precondition DFT's relaxation (54 atoms): 11 s on 4 vCPUs (AMD EPYC).", "VASP, vdW-DF2 relaxation (54 atoms, 3×3×3 k-mesh, 4 steps): 38 min on 32 vCPUs (AMD EPYC).", "VASP, vdW-DF2 single point with band energies (54 atoms, 32 k-points, bands at 26 k-points): 45 min on 32 vCPUs (AMD EPYC).", "Together these used 60 vCPU-hours."]}}